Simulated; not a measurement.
{"formula": "Sr2GdMoO6", "space_group": "P2_1/c", "property": "shifts of the vibrations at Γ with pressure", "method": {"name": "harmonic modes at Γ, from force constants by displacements in r²SCAN+U, in cells with 2% less and more volume, with the shape and atoms relaxed, in the same magnetic order", "program": "The DFT code, with our own scripts for the modes and their slopes", "known_error": "We haven't tested a magnet's slopes against measurement, but in 14 insulators without moments, half of 62 measured slopes, all under 10 cm⁻¹ per GPa, were met within 0.4."}, "notes": ["A Grüneisen parameter is −d ln ν/d ln V, and a slope is that times the frequency over the bulk modulus, both at zero pressure and 0 K.", "In our tests, two codes' Grüneisen parameters differed by up to 0.15 for lines above 170 cm⁻¹, and mostly by up to 0.4 for those from 90 to 150, and none under 90 was compared. For a line near 90 cm⁻¹ that pressure softens fast, they were −5.9 and −4.4.", "Polar modes are taken at their transverse frequencies.", "The magnetic order lowers the symmetry, and so splits some lines. Their means are given.", "The cell's angles change too, so the axes' changes needn't add up to the volume's.", "The remaining notes are on the crystal's structure and ground state.", "The gap in r²SCAN+U may be too narrow, but a U on Mo or W can also open a gap in a crystal that is really a metal.", "r²SCAN+U can choose the wrong magnetic order, or give one to a crystal that really has none."], "values": {"highest_mode_slope_cm-1_per_GPa": 5.4, "highest_mode_gruneisen_parameter": 1.0, "least_gruneisen_parameter_of_modes_from_50_cm-1": 0.32, "modes": [{"frequency_cm-1": 74, "symmetry": "Au", "allowed_in": "infrared", "gruneisen_parameter": 1.7, "slope_cm-1_per_GPa": 0.9, "kinetic_energy_and_motion": "Sr 47%, Gd 25%"}, {"frequency_cm-1": 87, "symmetry": "Bu", "allowed_in": "infrared", "gruneisen_parameter": 1.9, "slope_cm-1_per_GPa": 1.2, "kinetic_energy_and_motion": "Gd 54%, Sr 36%"}, {"frequency_cm-1": 91, "symmetry": "Ag", "allowed_in": "Raman", "gruneisen_parameter": 2.7, "slope_cm-1_per_GPa": 1.8, "kinetic_energy_and_motion": "Sr 72%, O 28%"}, {"frequency_cm-1": 97, "symmetry": "Au", "allowed_in": "infrared", "gruneisen_parameter": 1.5, "slope_cm-1_per_GPa": 1.0, "kinetic_energy_and_motion": "Sr 57%, Gd 35%"}, {"frequency_cm-1": 104, "symmetry": "Au", "allowed_in": "infrared", "gruneisen_parameter": 1.0, "slope_cm-1_per_GPa": 0.7, "kinetic_energy_and_motion": "Gd 72%, Mo 15%"}, {"frequency_cm-1": 108, "symmetry": "Bu", "allowed_in": "infrared", "gruneisen_parameter": 1.5, "slope_cm-1_per_GPa": 1.2, "kinetic_energy_and_motion": "Sr 42%, Mo 32%, O 16%"}, {"frequency_cm-1": 117, "symmetry": "Bg", "allowed_in": "Raman", "gruneisen_parameter": 1.6, "slope_cm-1_per_GPa": 1.3, "kinetic_energy_and_motion": "Sr 95%"}, {"frequency_cm-1": 121, "symmetry": "Au", "allowed_in": "infrared", "gruneisen_parameter": 1.4, "slope_cm-1_per_GPa": 1.2, "kinetic_energy_and_motion": "Sr 55%, Mo 22%"}, {"frequency_cm-1": 123, "symmetry": "Ag", "allowed_in": "Raman", "gruneisen_parameter": 2.4, "slope_cm-1_per_GPa": 2.1, "kinetic_energy_and_motion": "Sr 83%, O 17%"}, {"frequency_cm-1": 127, "symmetry": "Bu", "allowed_in": "infrared", "gruneisen_parameter": 2.8, "slope_cm-1_per_GPa": 2.5, "kinetic_energy_and_motion": "Sr 61%, Gd 18%"}, {"frequency_cm-1": 128, "symmetry": "Ag", "allowed_in": "Raman", "gruneisen_parameter": 2.4, "slope_cm-1_per_GPa": 2.2, "kinetic_energy_and_motion": "Sr 87%"}, {"frequency_cm-1": 137, "symmetry": "Bg", "allowed_in": "Raman", "gruneisen_parameter": 2.0, "slope_cm-1_per_GPa": 1.9, "kinetic_energy_and_motion": "Sr 69%, O 31%"}, {"frequency_cm-1": 142, "symmetry": "Bg", "allowed_in": "Raman", "gruneisen_parameter": 2.7, "slope_cm-1_per_GPa": 2.7, "kinetic_energy_and_motion": "Sr 91%"}, {"frequency_cm-1": 143, "symmetry": "Au", "allowed_in": "infrared", "gruneisen_parameter": 2.8, "slope_cm-1_per_GPa": 2.9, "kinetic_energy_and_motion": "Sr 63%, O 15%"}, {"frequency_cm-1": 145, "symmetry": "Bu", "allowed_in": "infrared", "gruneisen_parameter": 2.0, "slope_cm-1_per_GPa": 2.0, "kinetic_energy_and_motion": "Sr 45%, Gd 36%, O 17%"}, {"frequency_cm-1": 158, "symmetry": "Bg", "allowed_in": "Raman", "gruneisen_parameter": 1.3, "slope_cm-1_per_GPa": 1.5, "kinetic_energy_and_motion": "O 74%, Sr 26%; turns MoO₆ groups"}, {"frequency_cm-1": 162, "symmetry": "Au", "allowed_in": "infrared", "gruneisen_parameter": 1.1, "slope_cm-1_per_GPa": 1.3, "kinetic_energy_and_motion": "O 55%, Gd 35%"}, {"frequency_cm-1": 162, "symmetry": "Bu", "allowed_in": "infrared", "gruneisen_parameter": 1.9, "slope_cm-1_per_GPa": 2.2, "kinetic_energy_and_motion": "Gd 43%, O 29%, Sr 16%"}, {"frequency_cm-1": 162, "symmetry": "Bg", "allowed_in": "Raman", "gruneisen_parameter": 1.6, "slope_cm-1_per_GPa": 1.8, "kinetic_energy_and_motion": "O 96%; turns MoO₆ groups"}, {"frequency_cm-1": 182, "symmetry": "Ag", "allowed_in": "Raman", "gruneisen_parameter": 2.21, "slope_cm-1_per_GPa": 2.8, "kinetic_energy_and_motion": "O 54%, Sr 46%"}, {"frequency_cm-1": 183, "symmetry": "Bu", "allowed_in": "infrared", "gruneisen_parameter": 2.12, "slope_cm-1_per_GPa": 2.7, "kinetic_energy_and_motion": "O 50%, Gd 30%"}, {"frequency_cm-1": 191, "symmetry": "Au", "allowed_in": "infrared", "gruneisen_parameter": 1.83, "slope_cm-1_per_GPa": 2.5, "kinetic_energy_and_motion": "O 45%, Mo 38%, Gd 16%; shifts MoO₆ groups"}, {"frequency_cm-1": 201, "symmetry": "Bu", "allowed_in": "infrared", "gruneisen_parameter": 2.55, "slope_cm-1_per_GPa": 3.6, "kinetic_energy_and_motion": "O 42%, Mo 24%, Gd 22%; shifts MoO₆ groups"}, {"frequency_cm-1": 206, "symmetry": "Ag", "allowed_in": "Raman", "gruneisen_parameter": 0.85, "slope_cm-1_per_GPa": 1.2, "kinetic_energy_and_motion": "O 92%; turns MoO₆ groups"}, {"frequency_cm-1": 213, "symmetry": "Au", "allowed_in": "infrared", "gruneisen_parameter": 1.67, "slope_cm-1_per_GPa": 2.5, "kinetic_energy_and_motion": "O 47%, Gd 27%"}, {"frequency_cm-1": 226, "symmetry": "Au", "allowed_in": "infrared", "gruneisen_parameter": 0.76, "slope_cm-1_per_GPa": 1.2, "kinetic_energy_and_motion": "O 78%, Mo 18%; bends MoO₆ groups"}, {"frequency_cm-1": 242, "symmetry": "Au", "allowed_in": "infrared", "gruneisen_parameter": 1.9, "slope_cm-1_per_GPa": 3.2, "kinetic_energy_and_motion": "O 53%, Mo 23%"}, {"frequency_cm-1": 254, "symmetry": "Bu", "allowed_in": "infrared", "gruneisen_parameter": 0.51, "slope_cm-1_per_GPa": 0.9, "kinetic_energy_and_motion": "O 77%, Mo 15%; bends MoO₆ groups"}, {"frequency_cm-1": 265, "symmetry": "Ag", "allowed_in": "Raman", "gruneisen_parameter": 1.8, "slope_cm-1_per_GPa": 3.4, "kinetic_energy_and_motion": "O 97%; turns MoO₆ groups"}, {"frequency_cm-1": 266, "symmetry": "Bg", "allowed_in": "Raman", "gruneisen_parameter": 1.9, "slope_cm-1_per_GPa": 3.6, "kinetic_energy_and_motion": "O 89%; turns MoO₆ groups"}, {"frequency_cm-1": 275, "symmetry": "Bu", "allowed_in": "infrared", "gruneisen_parameter": 0.89, "slope_cm-1_per_GPa": 1.7, "kinetic_energy_and_motion": "O 85%; bends MoO₆ groups"}, {"frequency_cm-1": 300, "symmetry": "Au", "allowed_in": "infrared", "gruneisen_parameter": 1.49, "slope_cm-1_per_GPa": 3.1, "kinetic_energy_and_motion": "O 93%; bends MoO₆ groups"}, {"frequency_cm-1": 307, "symmetry": "Ag", "allowed_in": "Raman", "gruneisen_parameter": 0.32, "slope_cm-1_per_GPa": 0.7, "kinetic_energy_and_motion": "O 99%; bends MoO₆ groups"}, {"frequency_cm-1": 310, "symmetry": "Bu", "allowed_in": "infrared", "gruneisen_parameter": 1.81, "slope_cm-1_per_GPa": 4.0, "kinetic_energy_and_motion": "O 73%, Mo 22%; bends MoO₆ groups"}, {"frequency_cm-1": 325, "symmetry": "Bu", "allowed_in": "infrared", "gruneisen_parameter": 0.82, "slope_cm-1_per_GPa": 1.9, "kinetic_energy_and_motion": "Mo 47%, O 42%; bends MoO₆ groups"}, {"frequency_cm-1": 327, "symmetry": "Au", "allowed_in": "infrared", "gruneisen_parameter": 0.84, "slope_cm-1_per_GPa": 1.9, "kinetic_energy_and_motion": "O 50%, Mo 46%; bends MoO₆ groups"}, {"frequency_cm-1": 333, "symmetry": "Bg", "allowed_in": "Raman", "gruneisen_parameter": 0.54, "slope_cm-1_per_GPa": 1.3, "kinetic_energy_and_motion": "O 98%; bends MoO₆ groups"}, {"frequency_cm-1": 345, "symmetry": "Bu", "allowed_in": "infrared", "gruneisen_parameter": 1.11, "slope_cm-1_per_GPa": 2.7, "kinetic_energy_and_motion": "O 67%, Mo 30%; bends MoO₆ groups"}, {"frequency_cm-1": 361, "symmetry": "Bu", "allowed_in": "infrared", "gruneisen_parameter": 0.75, "slope_cm-1_per_GPa": 1.9, "kinetic_energy_and_motion": "O 56%, Mo 36%; bends MoO₆ groups"}, {"frequency_cm-1": 365, "symmetry": "Bg", "allowed_in": "Raman", "gruneisen_parameter": 0.34, "slope_cm-1_per_GPa": 0.9, "kinetic_energy_and_motion": "O 99%; bends MoO₆ groups"}, {"frequency_cm-1": 367, "symmetry": "Au", "allowed_in": "infrared", "gruneisen_parameter": 1.07, "slope_cm-1_per_GPa": 2.8, "kinetic_energy_and_motion": "O 57%, Mo 35%; bends MoO₆ groups"}, {"frequency_cm-1": 368, "symmetry": "Ag", "allowed_in": "Raman", "gruneisen_parameter": 0.77, "slope_cm-1_per_GPa": 2.0, "kinetic_energy_and_motion": "O 100%; bends MoO₆ groups"}, {"frequency_cm-1": 390, "symmetry": "Ag", "allowed_in": "Raman", "gruneisen_parameter": 0.81, "slope_cm-1_per_GPa": 2.2, "kinetic_energy_and_motion": "O 100%; bends MoO₆ groups"}, {"frequency_cm-1": 418, "symmetry": "Au", "allowed_in": "infrared", "gruneisen_parameter": 1.01, "slope_cm-1_per_GPa": 3.0, "kinetic_energy_and_motion": "O 87%; bends MoO₆ groups"}, {"frequency_cm-1": 419, "symmetry": "Bg", "allowed_in": "Raman", "gruneisen_parameter": 1.03, "slope_cm-1_per_GPa": 3.0, "kinetic_energy_and_motion": "O 100%; bends MoO₆ groups"}, {"frequency_cm-1": 459, "symmetry": "Bu", "allowed_in": "infrared", "gruneisen_parameter": 2.0, "slope_cm-1_per_GPa": 6.5, "kinetic_energy_and_motion": "O 96%; stretches Mo–O antisymmetrically"}, {"frequency_cm-1": 469, "symmetry": "Au", "allowed_in": "infrared", "gruneisen_parameter": 1.76, "slope_cm-1_per_GPa": 5.8, "kinetic_energy_and_motion": "O 96%; stretches Mo–O antisymmetrically"}, {"frequency_cm-1": 484, "symmetry": "Au", "allowed_in": "infrared", "gruneisen_parameter": 1.97, "slope_cm-1_per_GPa": 6.7, "kinetic_energy_and_motion": "O 96%; stretches Mo–O antisymmetrically"}, {"frequency_cm-1": 489, "symmetry": "Bu", "allowed_in": "infrared", "gruneisen_parameter": 1.73, "slope_cm-1_per_GPa": 6.0, "kinetic_energy_and_motion": "O 97%; stretches Mo–O antisymmetrically"}, {"frequency_cm-1": 515, "symmetry": "Bu", "allowed_in": "infrared", "gruneisen_parameter": 1.56, "slope_cm-1_per_GPa": 5.7, "kinetic_energy_and_motion": "O 93%; stretches Mo–O antisymmetrically"}, {"frequency_cm-1": 529, "symmetry": "Ag", "allowed_in": "Raman", "gruneisen_parameter": 1.28, "slope_cm-1_per_GPa": 4.8, "kinetic_energy_and_motion": "O 100%; stretches Mo–O antisymmetrically"}, {"frequency_cm-1": 544, "symmetry": "Au", "allowed_in": "infrared", "gruneisen_parameter": 1.22, "slope_cm-1_per_GPa": 4.7, "kinetic_energy_and_motion": "O 82%, Mo 18%; stretches Mo–O antisymmetrically"}, {"frequency_cm-1": 550, "symmetry": "Bg", "allowed_in": "Raman", "gruneisen_parameter": 1.71, "slope_cm-1_per_GPa": 6.7, "kinetic_energy_and_motion": "O 100%; stretches Mo–O antisymmetrically"}, {"frequency_cm-1": 555, "symmetry": "Ag", "allowed_in": "Raman", "gruneisen_parameter": 1.56, "slope_cm-1_per_GPa": 6.1, "kinetic_energy_and_motion": "O 100%; stretches Mo–O antisymmetrically"}, {"frequency_cm-1": 684, "symmetry": "Bg", "allowed_in": "Raman", "gruneisen_parameter": 1.03, "slope_cm-1_per_GPa": 4.9, "kinetic_energy_and_motion": "O 100%; stretches Mo–O antisymmetrically"}, {"frequency_cm-1": 758, "symmetry": "Bg", "allowed_in": "Raman", "gruneisen_parameter": 0.98, "slope_cm-1_per_GPa": 5.2, "kinetic_energy_and_motion": "O 100%; stretches Mo–O symmetrically"}, {"frequency_cm-1": 771, "symmetry": "Ag", "allowed_in": "Raman", "gruneisen_parameter": 1.0, "slope_cm-1_per_GPa": 5.4, "kinetic_energy_and_motion": "O 100%; stretches Mo–O symmetrically"}], "bulk_modulus_GPa": 142, "percent_change_of_axes_for_1_percent_of_volume": {"a": 0.33, "b": 0.33, "c": 0.34}}, "structure": {"cell": {"a": 5.849, "b": 5.948, "c": 10.002, "beta": 125.39}, "sites": [["Sr", "4e", 0.2657, 0.0386, 0.7504], ["Gd", "2a", 0, 0, 0], ["Mo", "2d", 0.5, 0, 0.5], ["O", "4e", 0.1866, 0.023, 0.2744], ["O", "4e", 0.2761, 0.7022, 0.0453], ["O", "4e", 0.3518, 0.2299, 0.0508]], "relaxed_in": "r²SCAN+U (U = 2.7 eV on Mo)", "starting_structure": "a calculated one from the Materials Project"}, "ground_state": {"method": "r²SCAN+U", "program": "dft", "energy_above_hull_meV_per_atom": 10, "magnetic_order": "antiferromagnetic"}, "notes_on_the_results": {"notes": ["A separate calculation of its harmonic spectrum, by frozen waves, found no imaginary mode at its own wavevectors."]}, "run_times": {"this_property": ["r²SCAN+U relaxation in a fixed cell, 7 runs (40 atoms, 75 k-points, spin-polarised): from 2.1 min (3 steps) to 4.2 min (6 steps) on 16 vCPUs (AMD EPYC), summing to 23 min.", "r²SCAN+U finite-difference Γ-point phonons with their ground state, 3 runs (40 atoms, 45 k-points, spin-polarised): 95 min to 1.8 h each on 16 vCPUs (Intel Xeon), summing to 5.0 h.", "Together these used 87 vCPU-hours."]}}